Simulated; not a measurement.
{"formula": "HfTiNb2", "space_group": "F-43m", "property": "magnetocrystalline anisotropy and orbital moments", "method": {"name": "r²SCAN with spin–orbit coupling, by second variation with a local stand-in for r²SCAN's exchange–correlation kernel in the spins' response", "program": "dft", "known_error": "We haven't tested its orbital moments against measurements."}, "notes": ["Orbital moments are means over a site's atoms, within atomic spheres, in second variation, and positive where parallel to the atom's spin.", "The finest k-mesh has 512 points, with 54 empty bands and a smearing of 0.1 eV.", "An element's sites are numbered as they come in the structure.", "The remaining notes are on the crystal's structure and ground state.", "r²SCAN can give a metal moments that are too large, or that the real one lacks, and can choose the wrong order."], "values": {"anisotropy_constant_MJ_per_m3": null, "spin_magnetisation_T": 0.21, "orbital_moments_μB": {"spins along a": {"Hf": -0.013, "Ti": -0.04, "Nb2": -0.024}}}, "structure": {"cell": {"a": 6.719}, "sites": [["Hf", "4a", 0, 0, 0], ["Ti", "4c", 0.25, 0.25, 0.25], ["Nb", "4b", 0.5, 0.5, 0.5], ["Nb", "4d", 0.75, 0.75, 0.75]], "relaxed_in": "r²SCAN", "starting_structure": "a calculated one from the Open Quantum Materials Database"}, "ground_state": {"method": "r²SCAN", "program": "dft", "energy_above_hull_meV_per_atom": 79, "magnetic_order": "ferromagnetic"}, "notes_on_the_results": {"notes": ["Spin–orbit coupling is added to the collinear state by second variation. In r²SCAN the spin moments within atomic spheres are Hf 0.21, Ti 1.11, Nb1 0.17, Nb2 −0.49 μB.", "The crystal and its order are cubic, so to second order in the coupling no direction is favoured. The fourth-order constant that is left isn't calculated. In a metal it is usually some hundredths of a MJ/m³, but can be much more where an atom has a large orbital moment."]}, "run_times": {"this_property": ["r²SCAN single point with force-theorem magnetic anisotropy (4 atoms, 8×8×8 k-mesh, spin-polarised): 72 s on 4 vCPUs (Intel Xeon)."]}}